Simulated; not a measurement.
{"step": "CH3C(CH2)CH2* → tmm* + H*", "abbreviations": {"tmm": "trimethylenemethane, C4H6"}, "face": "RuAl(110)", "about": "Part of a network of reactions for the thermal atomic layer deposition of RuAl on itself. The slab was cut from the crystal at rev-vdW-DF2's lattice (a = 2.993 Å), and is 6.3 Å thick, with its lowest 50% of atoms held and Al and Ru outermost. In rev-vdW-DF2 its surface energy is 42% above that of the lowest face that was tried, (100), at chemical potentials midway between those of the film's equilibria with its two neighbouring solids. In rev-vdW-DF2's tests of this slab with Cl, CO and an adatom, a finer k-mesh than the energies' moved an energy of adsorption by up to 0.007 eV (0.4%), a wider cell (where the site was the same) by 0.01 eV (0.6%), and more held layers by 0.05 eV (2.7%), where the percentages are of those energies' mean size. The clean slab has no moment in rev-vdW-DF2, but r²SCAN+rVV10 has a magnetic state that is 1 meV an atom lower, which isn't used.", "method": "Plane-wave PAW DFT in our DFT code. rev-vdW-DF2 made the structures and vibrations, from starts that learned potentials proposed, and r²SCAN+rVV10, optB88-vdW and RPBE are single points on those structures. optB88-vdW is close kin to rev-vdW-DF2, so their agreement shows little, and RPBE has no dispersion, so it binds large fragments too weakly. A star marks what is adsorbed. Each fragment is alone in its cell on a clean face, where a film that grows is crowded and rough. Energies are electronic, with no zero-point energy unless they say so. The slab is Al32Ru32, with its lowest 32 atoms held, in a cell of 1.01 nm² by 22.5 Å, with a dipole correction. Its k-mesh is 2×2 shifted for structures and 3×3 for energies, which are extrapolated from a Gaussian smearing of 0.2 eV. Each energy had a search for lower electronic states. rev-vdW-DF2's also tested for a magnet, and the other methods have spin only where it found one. Wavenumbers are with the slab held still, so by the reduced mass the stretch of a bond to one of its atoms is too low, by up to about half where that atom is much the lighter. Reactants and products are each at their lowest found, and apart, from runs that aren't among those timed here. Atoms count as bonded within 1.22 times the sum of their covalent radii plus 0.1 Å, and hollows of different stacking aren't told apart.", "search": "The learned potential PET-MAD began 18 scans and 40 guesses with the bonds half made, and refined the lowest, which it also tried at 24 other places. Another learned potential climbed from 32 copies of the lowest tops. DFT tried 2 of the lowest paths, and a lower one may exist. Moves between sites and conformers are taken to be faster than the step. One calculator jumped between all these structures, which is the likely cause of any warning on its trajectory's energy.", "known_errors": ["Against 15 barriers of small molecules on Ru, Rh, Ir and NiAl, derived from measurements (three are those of functionals that match molecular beams, one of them RPBE), the mean absolute error was 0.41 eV (46% of the mean size) in rev-vdW-DF2, 0.50 (55%) in r²SCAN+rVV10, 0.35 (39%) in optB88-vdW and 0.16 (18%) in RPBE. On average rev-vdW-DF2 put the 7 from the gas 0.56 eV (77%) too low, the 5 splittings on the surface 0.29 eV (31%) too low and the 3 recombinations 0.28 eV (22%) too high. In rev-vdW-DF2, 29 differences between them of over 0.2 eV (0.87 on average) were 58% off, and 86% had the right sign. So rev-vdW-DF2 missed our pass mark (0.2 eV and 25%, with differences under 50% off and 85% right in sign). RPBE met it. Trends between faces are barely tested. No measured case had a halogen, a precursor or a large ligand, or was on Mo or a silicide.", "A random 162 steps were searched again on PET-MAD alone, about three times as hard and from another seed. In rev-vdW-DF2 its top was over 0.1 eV lower (about 14% of a typical barrier) in 24, and that much higher in 11. Only 10 of the lower ones were converged saddles that lead to the products, and those were at most 0.5 eV lower.", "As a test of the program alone, VASP made r²SCAN+rVV10 single points on the same structures for 1099 steps of smaller fragments without spin. Its barriers differed from our DFT code's by a mean 0.004 eV (0.6% of their mean size), and by at most 0.03."], "outcome": "The top is a saddle that was converged on DFT's forces, with a negative curvature along its mode. DFT relaxations from its two sides gave the structures before and after it. Those could stop at 0.05 eV/Å, so either may be a shelf and no true minimum.", "top_above_the_reactants_eV": {"rev-vdW-DF2": 0.6, "r²SCAN+rVV10": 0.62, "optB88-vdW": 0.66, "RPBE": 0.7, "range": "0.10 eV, 16% of their mean size (0.06 eV without RPBE)"}, "reaction_energy_eV": {"rev-vdW-DF2": -0.12, "r²SCAN+rVV10": -0.21, "optB88-vdW": -0.08, "RPBE": 0.02, "range": "0.23 eV, 214% of their mean size (0.13 eV without RPBE)", "signs": "too near zero to tell"}, "rates": {"about": "By transition-state theory, at kT/h over the highest in free energy of the top and the two sides, with no tunnelling, diffusion or count of equivalent paths. Where two fragments meet, a constant is per site, and is to be multiplied by both coverages. The adsorbate's atoms vibrate harmonically on a rigid slab, with imaginary modes and those under 50 cm⁻¹ raised to that, which understates the entropy of what is loosely bound.", "°C": [200, 300, 400], "forward": {"rev-vdW-DF2_zero_point_change_to_the_top_eV": -0.12, "rev-vdW-DF2_prefactor_over_the_top_at_300_°C_per_s": "1.6e+13", "log10_rate_constant_per_s": {"rev-vdW-DF2": [8.0, 9.0, 9.7], "r²SCAN+rVV10": [7.9, 8.9, 9.6], "optB88-vdW": [7.4, 8.5, 9.2], "RPBE": [7.0, 8.1, 8.9], "range": [1.0, 0.9, 0.8], "range_without_RPBE": [0.6, 0.5, 0.5]}}, "backward": {"rev-vdW-DF2_zero_point_change_to_the_top_eV": -0.01, "rev-vdW-DF2_prefactor_over_the_top_at_300_°C_per_s": "4.9e+13", "log10_rate_constant_per_s": {"rev-vdW-DF2": [6.0, 7.4, 8.4], "r²SCAN+rVV10": [4.9, 6.5, 7.6], "optB88-vdW": [5.8, 7.2, 8.2], "RPBE": [6.4, 7.7, 8.7], "range": [1.5, 1.2, 1.1], "range_without_RPBE": [1.1, 0.9, 0.8]}}}, "in_rev-vdW-DF2": {"apart": {"CH3C(CH2)CH2*": "C to 1 Ru (×2); C to 1 Al and 2 Ru", "tmm*": "C to 1 Ru (×4)", "H*": "H to 2 Ru"}, "along_the_path": {"before": {"eV_against_the_top_on_the_structures_mesh": -0.55, "parting_C8–H10_Å": 1.1, "bonded": "C to 1 Ru (×2); C to 1 Al and 2 Ru; H to 1 Ru"}, "top": {"eV_against_the_top_on_the_structures_mesh": 0.0, "parting_C8–H10_Å": 1.46, "bonded": "C to 1 Ru (×4); H to 1 Ru"}, "after": {"eV_against_the_top_on_the_structures_mesh": -0.79, "parting_C8–H10_Å": 2.6, "bonded": "C to 1 Ru (×4); H to 2 Ru"}}, "at_the_top": {"bonds_to_the_slab_Å": {"C1–Ru(s)": [2.26], "C4–Ru(s)": [2.13], "C5–Ru(s)": [2.26], "C8–Ru(s)": [2.34], "H10–Ru(s)": [1.65]}, "own_bonds_Å": {"C1–C4": 1.44, "C4–C5": 1.44, "C4–C8": 1.5}, "bader_charge_e": -0.51, "bader_charges_e": {"C1": -0.23, "C4": -0.05, "C5": -0.23, "C8": -0.12}, "work_function_eV": {"clean": 4.91, "with_it": 4.26}, "d_band_centre_of_the_bonded_atoms_when_clean_eV": -0.83, "largest_move_of_a_slab_atom_Å": 0.26, "wavenumbers_cm-1": "777i 135i 87 113 139 318 344 369 407 464 638 734 750 802 819 915 947 970 988 1137 1149 1287 1328 1407 1426 1441 1941 2948 2950 2956 3010 3044 3046", "structure_Å": "C1 0.00 0.00 2.13; H2 -0.47 0.98 2.27; H3 -0.57 -0.81 2.60; C4 1.44 -0.06 2.20; C5 1.96 -1.40 2.13; H6 1.38 -2.20 2.60; H7 3.05 -1.53 2.28; C8 2.30 1.15 2.39; H9 3.21 0.87 2.95; H10 3.02 2.19 1.66; H11 1.75 1.91 2.97; Ru(s) 0.97 -0.72 0.23; Ru(s) 2.66 1.67 0.14"}}, "doubts": ["Some of these results are doubtful; see the notes after them."], "notes_on_the_results": {"doubts": ["The top has a second imaginary mode, of 135i cm⁻¹, so a lower structure may lie near."]}, "run_times": ["a search for a fragment's poses with the learned potential PET-MAD (75 atoms): 196 s on 16 vCPUs (AMD EPYC).", "a search for a step's saddles with the learned potential PET-MAD (75 atoms): 280 s on 16 vCPUs (AMD EPYC).", "rev-vdW-DF2 search for a saddle and its ends in our DFT code, with the learned potential PET-MAD choosing the steps (75 atoms): 529 s on 16 vCPUs (Intel Xeon).", "rev-vdW-DF2 relaxation of a slab in our DFT code (64 atoms): 22 s on 16 vCPUs (AMD EPYC).", "rev-vdW-DF2 single point on a slab in our DFT code, with a search for lower electronic states, 3 runs (64 to 75 atoms): 40 to 566 s each on 16 vCPUs (Intel Xeon).", "r²SCAN+rVV10 single point on a slab in our DFT code, with a search for lower electronic states, 2 runs (64 to 75 atoms): 60 to 455 s each on 16 vCPUs (AMD EPYC, Intel Xeon).", "optB88-vdW single point on a slab in our DFT code, with a search for lower electronic states, 2 runs (64 to 75 atoms): 27 to 61 s each on 16 vCPUs (AMD EPYC, Intel Xeon).", "RPBE single point on a slab in our DFT code, with a search for lower electronic states, 2 runs (64 to 75 atoms): 22 to 62 s each on 16 vCPUs (Intel Xeon).", "searches for saddles and their ends with a learned potential, and not DFT (75 atoms): 23 s on one shared H100.", "rev-vdW-DF2 force constants of an adsorbate by finite differences in our DFT code, 2 runs (75 atoms): 734 to 1,102 s each on 16 vCPUs (Intel Xeon)."]}